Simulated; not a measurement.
{"material": "amorphous Al₇₃Zr₁₀Si₉Li₈ oxide", "nominal_atomic_percent": {"Al": 29.03, "Li": 3.18, "O": 60.24, "Si": 3.58, "Zr": 3.98}, "how_its_cells_were_made": "The learned potential PET-MAD-S 1.6 cooled 6 melts of about 101 atoms (starting temperature 3400 to 4000 K) at 92 to 110 K/ps, with its pressure corrected to DFT's, to 45% of their starting temperature, and then to 300 K in a few ps. VASP, in r²SCAN+rVV10 without spin, then relaxed each glass's atoms and volume at 0 K. Springs kept the hot anions from pairing. So fast a quench leaves more disorder than a real glass has, and the composition may really crystallise or unmix.", "cell": "Number 6 of 6. One cell's values scatter about the glass's.", "atoms_in_the_cell": {"Al": 29, "Li": 3, "O": 61, "Si": 4, "Zr": 4}, "structure": {"method": "A learned potential's quench, last relaxed in r²SCAN+rVV10 by our DFT code.", "cubic_cell_side_angstrom": 10.489, "positions_angstrom": {"Al": [[7.46, 6.3, 0.96], [0.4, 2.59, 0.27], [5.44, 0.67, 7.54], [3.44, 2.28, 0.79], [2.54, 4.9, 1.0], [3.48, 4.95, 4.92], [5.13, 3.17, 2.95], [10.03, 8.88, 4.86], [3.73, 3.37, 7.7], [9.06, 3.8, 2.38], [7.31, 1.47, 3.65], [4.95, 6.7, 6.63], [1.1, 1.11, 7.95], [0.89, 3.87, 4.61], [1.36, 10.08, 0.27], [1.05, 6.46, 3.38], [4.13, 9.97, 10.41], [3.7, 7.98, 4.08], [6.84, 10.2, 9.66], [10.28, 1.11, 2.89], [5.29, 4.83, 10.42], [8.32, 1.31, 6.86], [2.59, 1.95, 3.85], [0.71, 3.85, 7.92], [1.94, 7.56, 1.1], [9.18, 8.3, 0.6], [8.89, 4.39, 6.43], [6.37, 9.04, 2.19], [7.59, 7.16, 6.49]], "Li": [[2.08, 7.78, 6.85], [8.6, 3.58, 9.46], [9.3, 0.66, 10.09]], "O": [[1.74, 5.24, 8.17], [10.18, 10.17, 3.77], [5.87, 2.26, 4.34], [5.16, 8.73, 3.45], [8.48, 9.42, 9.92], [5.92, 6.38, 0.24], [1.99, 3.31, 0.52], [10.15, 4.69, 3.51], [9.95, 0.71, 7.16], [9.01, 6.11, 5.99], [0.09, 2.48, 9.03], [0.26, 0.96, 1.09], [5.06, 10.22, 8.95], [2.14, 2.68, 7.81], [3.08, 8.68, 5.56], [6.77, 3.87, 10.21], [0.51, 8.65, 6.32], [2.82, 0.73, 0.22], [6.04, 8.15, 6.63], [7.85, 4.24, 4.87], [9.58, 3.55, 0.76], [8.83, 2.15, 3.03], [4.94, 2.1, 10.41], [7.23, 7.48, 4.51], [4.18, 6.6, 5.04], [7.12, 10.28, 3.14], [3.71, 2.15, 2.53], [7.92, 3.03, 7.1], [0.92, 2.35, 3.45], [4.89, 10.48, 6.02], [8.96, 6.56, 10.47], [10.13, 7.4, 3.82], [0.65, 10.28, 9.14], [2.65, 3.3, 4.92], [8.34, 7.39, 8.11], [7.48, 1.29, 10.31], [0.22, 7.48, 8.82], [4.21, 4.31, 1.3], [2.77, 0.4, 4.46], [0.4, 8.6, 0.96], [7.19, 0.32, 7.86], [2.42, 7.66, 2.9], [1.29, 5.89, 1.71], [4.97, 4.49, 4.04], [8.53, 8.89, 5.99], [5.14, 2.39, 7.35], [2.79, 6.3, 10.38], [6.49, 2.53, 1.98], [1.8, 5.5, 4.6], [2.47, 0.24, 7.17], [5.74, 9.66, 0.67], [7.77, 7.93, 1.71], [2.8, 8.87, 0.3], [3.72, 7.0, 7.9], [0.07, 3.72, 6.22], [4.18, 4.61, 6.54], [7.67, 0.82, 5.32], [4.09, 4.58, 9.08], [9.56, 4.92, 8.33], [6.46, 5.68, 6.69], [7.87, 5.15, 2.22]], "Si": [[3.04, 5.89, 8.81], [9.45, 6.47, 8.87], [6.47, 2.4, 0.36], [3.22, 10.24, 5.84]], "Zr": [[8.47, 6.1, 4.01], [9.82, 9.09, 7.8], [6.08, 3.74, 5.82], [6.62, 9.46, 5.12]]}}, "density": {"method": "The volume that VASP's r²SCAN+rVV10 gave after the learned potential's quench.", "known_error": "It was 4% from the measured density (root mean square) in 45 oxide glasses and dense films.", "g_per_cm3": 3.25}, "thermal_conductivity": {"method": "Calculated by the harmonic theory of Allen and Feldman, in r²SCAN+rVV10 without spin, by our plane-wave PAW DFT code. That relaxed the cell's atoms again at its volume, to 0.003 eV/Å, and found its force constants by perturbation theory, at 500 eV and Γ. They were interpolated to 4×4×4 wavevectors, with the long-ranged forces of the Born charges. A mode's diffusivity sums its couplings to the others by the heat flux, and we gave that sum's delta function a Gaussian's standard deviation of 1.5 meV, which is four spacings of the lower half of the modes. The modes have Bose–Einstein statistics, and the structure is frozen at every temperature. Anharmonicity, the long free paths of sound waves, any electrons' heat and a film's interfaces are left out.", "known_error": "It usually reads low, and it failed its check on films. For about 55 bulk oxide glasses at room temperature, it gave a median 0.8 of the measured value, and 0.65 to 1.1 for eight in ten. About a quarter of those were measured as diffusivities, which we multiplied by our own heat capacities. For 19 oxide and nitride films the median was 0.8 too, but that range was 0.5 to 1.6, and it predicted the changes between one laboratory's films no better than assuming none. In–Zn and In–Ga–Zn oxides read 0.45 to 0.75, and no oxide of Hf or Zr could be checked. Other temperatures are nearly unchecked, and the cold values can be much lower still, as Si₃N₄'s was at 100 K.", "at_300_k_w_per_m_k": 1.23, "along_x_y_and_z_at_300_k_w_per_m_k": [1.31, 1.32, 1.07], "by_temperature_w_per_m_k": {"100 K": 0.499, "150 K": 0.766, "200 K": 0.97, "250 K": 1.12, "300 K": 1.23, "400 K": 1.38, "500 K": 1.46, "600 K": 1.51}}, "dielectric_response": {"method": "Perturbation theory in r²SCAN+rVV10 by our DFT code, on a shifted 2×2×2 mesh, with the ions' part from the harmonic modes at Γ. One soft mode can dominate that part in a cell.", "known_error": "These weren't themselves checked against measurements. In 356 oxide cells both constants were a median 2% above those of a method in VASP, whose static constant erred by about 25% against measured oxides. That one was 1.6 to 1.8 times too high for five of nine films with much La or Zr, and only 0.4 to 0.6 of the four highest measured constants, those of Nb₂O₅, SrTa₂O₆, LaLuO₃ and a bismuth borate.", "electronic_dielectric_constant": 2.89, "static_dielectric_constant": 8.79, "mean_born_charges_e": {"Al": 2.73, "Li": 1.12, "O": -1.85, "Si": 3.14, "Zr": 4.47}}, "run_times": ["r²SCAN+rVV10 relaxation, perturbation theory with a field and Allen–Feldman sums in our DFT code (101 atoms): 320 s on 16 vCPUs (AMD EPYC)."]}